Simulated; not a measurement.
{"formula": "C16H16N2OS", "space_group": "P-1", "property": "refractive index and optical absorption", "method": {"name": "r²SCAN+rVV10 by independent particles, moved to HSE06's gap, without excitons, local fields, phonons or spin–orbit coupling", "program": "dft", "known_error": "In our tests on three crystals of molecules or rare-gas atoms the refractive index was 6 to 9% too high, partly because their relaxed cells are denser than the measured ones."}, "notes": ["Local fields, which are strong in a molecule or a molecular ion, would lower the index most along its bonds, and can halve the birefringence, though they hardly changed a carbonate's.", "The onsets rest on HSE06's gap, which is too narrow in such crystals, and leave out excitons, which lower a real edge and so take back much of that error, or reverse it. In our two tests, that gap lay 0.3 and 0.4 eV above the measured edge of absorption.", "Coordinates of k are in the reciprocal axes of the conventional cell.", "The remaining notes are on the crystal's structure and ground state.", "In a crystal of molecules, the gap in r²SCAN+rVV10 was typically 35 to 45% narrower than by G₀W₀ in our tests."], "values": {"refractive_index_at_long_wavelengths": 1.84, "electronic_permittivity": 3.4, "refractive_index_at_589_nm": 1.92, "refractive_index_at_589_nm_by_polarisation": {"at 40° from b": 1.6, "at 42° from c": 2.01, "at 38° from a": 2.1}, "birefringence_at_long_wavelengths": 0.418, "birefringence_at_589_nm": 0.496, "abbe_number": 15, "onset_of_direct_absorption_at_1_per_μm_eV": 3.5, "onset_above_band_gap_eV": 0.22, "onset_of_direct_absorption_at_10_per_μm_eV": 3.59, "direct_absorption_at_589_nm_per_μm": 0, "efficiency_of_an_ideal_solar_cell_0.5_μm_thick_by_direct_absorption_percent": 1.2}, "structure": {"cell": {"a": 6.268, "b": 9.777, "c": 11.304, "alpha": 78.62, "beta": 91.14, "gamma": 88.59}, "sites": [["C", "2i", 0.014, 0.1074, 0.3255], ["C", "2i", -0.0016, 0.7856, 0.194], ["C", "2i", 0.0098, 0.6211, 0.8038], ["C", "2i", 0.0298, 0.6591, 0.4005], ["C", "2i", 0.1118, 0.6924, 0.2845], ["C", "2i", 0.1593, 0.2917, 0.1782], ["C", "2i", 0.1674, 0.2863, 0.576], ["C", "2i", 0.17, 0.1551, 0.2429], ["C", "2i", 0.1567, 0.8066, 0.6541], ["C", "2i", 0.1676, 0.6686, 0.721], ["C", "2i", 0.1998, 0.1594, 0.7822], ["C", "2i", 0.2832, 0.1974, 0.6673], ["C", "2i", 0.3192, 0.0579, 0.8789], ["C", "2i", 0.3215, 0.8648, 0.5653], ["C", "2i", 0.3485, 0.5734, 0.7052], ["C", "2i", 0.403, 0.6036, 0.1695], ["H", "2i", 0.0213, -0.0001, 0.3741], ["H", "2i", 0.018, 0.5144, 0.8543], ["H", "2i", 0.0623, 0.8137, 0.1048], ["H", "2i", 0.122, 0.5901, 0.4712], ["H", "2i", 0.2325, 0.3149, 0.4866], ["H", "2i", 0.2988, 0.9506, 0.8666], ["H", "2i", 0.2796, 0.3291, 0.1128], ["H", "2i", 0.2994, 0.085, 0.2283], ["H", "2i", 0.3037, 0.9781, 0.5422], ["H", "2i", 0.2623, 0.0641, 0.9684], ["H", "2i", 0.3031, 0.8236, 0.4827], ["H", "2i", 0.3645, 0.5094, 0.8894], ["H", "2i", 0.3761, 0.5662, 0.347], ["H", "2i", 0.439, 0.1563, 0.6494], ["H", "2i", 0.4898, 0.0778, 0.8778], ["H", "2i", 0.4837, 0.8365, 0.5999], ["O", "2i", 0.4302, 0.5721, 0.6074], ["N", "2i", 0.307, 0.6246, 0.2695], ["N", "2i", 0.4199, 0.4868, 0.8109], ["S", "2i", 0.3303, 0.6704, 0.0259]], "relaxed_in": "r²SCAN+rVV10", "starting_structure": "a measured one from the Crystallography Open Database"}, "ground_state": {"method": "r²SCAN+rVV10", "program": "dft", "energy_above_hull_meV_per_atom": 155, "magnetic_order": "none"}, "notes_on_the_results": {"notes": ["Every transition is moved up by 0.79 eV, which makes the least direct gap 3.42 eV, as in HSE06. The band gap in HSE06 is 3.28 eV, and without phonons nothing is absorbed between the two.", "The transition across r²SCAN+rVV10's least direct gap, at the zone-boundary point k = (0.5, 0.5, 0.5), is forbidden or nearly so: its Kane energy 2|p|²/m is under 0.01 eV. The first transition at that point whose mean Kane energy is 1 eV or more lies 1.17 eV higher.", "Some polarisation reaches 1 per μm at 3.46 eV, and at 3.85 eV all of them do, a spread of 0.39 eV. The first polarisation lies at 33° from c and the last at 42° from a, 78° apart.", "Up to 10 eV, the mean ε₂, smoothed by 0.1 eV, has peaks of 1.8 at 3.7 eV, 3.6 at 4.7 eV, 4.3 at 6.1 eV and 1.1 at 7.6 eV.", "The remaining notes are on the crystal's structure and ground state.", "Its volume ends 7% smaller than in the measured structure from which it began. The calculation leaves out thermal and zero-point expansion."]}, "run_times": {"this_property": ["HSE06 single point with band energies (72 atoms, 18 k-points, bands at 6 k-points): 35 s on 32 vCPUs (Intel Xeon).", "r²SCAN+rVV10 single point with independent-particle optics (72 atoms, 30 k-points, 270 bands, k·p interpolation between the k-points): 87 s on 16 vCPUs (Intel Xeon).", "r²SCAN+rVV10 single point with independent-particle optics (72 atoms, 30 k-points, 1 k-point for the optics, 99 empty bands): 61 s on 16 vCPUs (Intel Xeon).", "Together these used 58 vCPU-minutes."]}}